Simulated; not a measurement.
{"formula": "Y3RuAg", "space_group": "C2/m", "property": "Bader charges", "method": {"name": "r²SCAN, with Bader's analysis of the density", "program": "our DFT code", "known_error": "In our tests on over 100 crystals, our DFT code's and VASP's mean charges of an element differed by 0.01 e in the median, and by about 0.3 e at most, in perchlorates, where our DFT code's match a calculation with all the electrons."}, "notes": ["Sites are numbered by element in the order of the structure's list, and are given only where an element's atoms differ by 0.05 e or more.", "A Bader charge is not an oxidation state: in a salt it's usually smaller, and in an alloy it also counts how the atoms share the space.", "Our own script averages the atoms' charges, and gives any maximum of the density on a bond between two like atoms of a non-metal or metalloid to those atoms.", "Electrons between the atoms, as in an electride, count as an atom's unless the density has a maximum there."], "structure": {"cell": {"a": 6.436, "b": 15.353, "c": 5.657, "beta": 118.48}, "sites": [["Y", "4g", 0, 0.1918, 0], ["Y", "8j", 0.1927, 0.39, 0.3652], ["Ru", "4h", 0, 0.2496, 0.5], ["Ag", "4i", 0.2306, 0, 0.0651]], "relaxed_in": "r²SCAN", "starting_structure": "a calculated one from the Alexandria database"}, "values": {"mean_charges_e": {"Y": 1.36, "Ru": -2.46, "Ag": -1.62}, "charges_of_unlike_sites_e": {"Y1": 1.5, "Y2": 1.29}, "mean_basin_volumes_Å3": {"Y": 18.8, "Ru": 32.6, "Ag": 33.8}}, "ground_state": {"method": "r²SCAN", "program": "our DFT code", "energy_above_hull_meV_per_atom": 28, "magnetic_order": "none"}, "run_times": {"this_property": ["Our DFT code, r²SCAN single point with Bader charges (10 atoms, 384 k-points): 14 s on 16 vCPUs (AMD EPYC)."]}}